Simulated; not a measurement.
{"formula": "Ti5B6", "space_group": "Cmmm", "property": "phonon spectrum", "method": {"name": "harmonic phonons by finite displacements in r²SCAN", "program": "The DFT code for the forces and phonopy 4.13 for the interpolation, with our own scripts for the force constants and sums", "known_error": "In our tests on crystals that r²SCAN makes metals without moments, the entropy at 298 K was typically 2% from the measured one and at worst 13% too low (13 crystals), the highest optical frequency at Γ, without any longitudinal shift, typically 4% and at worst 14% (14), and the zone's boundary wasn't tested."}, "notes": ["The force constants are from frozen waves at 21 distinct wavevectors, on a superlattice that is at least 12 Å across.", "The electrons are smeared by 0.15 eV, which weakens any anomaly that comes from the Fermi surface.", "The sums over the modes are given whether or not the crystal survives to each temperature, and leave out anharmonicity, thermal expansion and the electrons' part.", "The k-points can move a metal's low modes far: in our tests a denser mesh raised one by half in one metal, and made a large imaginary one real in another.", "An instability that the Fermi surface causes between the calculated wavevectors could be missed, as could a weak one to a uniform strain.", "The Debye temperature is that of a Debye spectrum with the same mean frequency, and can lie far from the usual one, which rests on the sound waves.", "The dispersion's lines are in the reciprocal axes of the conventional cell, and run from Γ up to the wave that doubles the primitive cell.", "Wavevectors q are in the reciprocal axes of the conventional cell. After ≡ comes the shortest equivalent one."], "structure": {"cell": {"a": 3.037, "b": 22.204, "c": 3.265}, "sites": [["Ti", "2a", 0, 0, 0], ["Ti", "4i", 0, 0.3857, 0], ["Ti", "4j", 0, 0.1948, 0.5], ["B", "4i", 0, 0.2722, 0], ["B", "4j", 0, 0.0816, 0.5], ["B", "4j", 0, 0.4603, 0.5]], "relaxed_in": "r²SCAN", "starting_structure": "a calculated one, made by putting other elements into a structure from the Materials Project or the Crystallography Open Database and relaxing it with the learned potential PET-OMat"}, "values": {"has_imaginary_modes": false, "highest_frequency_cm-1": 839, "optical_frequencies_at_gamma_cm-1": [178, 181, 203, 207, 251, 269, 298, 304, 306, 310, 323, 325, 467, 483, 493, 500, 509, 528, 530, 549, 555, 561, 570, 579, 652, 724, 763, 797, 821, 839], "frequencies_at_zone_boundary_cm-1": {"q = (1, 0, 0) ≡ (0, 1, 0)": [97, 99, 103, 106, 144, 155, 247, 252, 271, 278, 303, 311, 317, 323, 333, 475, 477, 493, 499, 508, 528, 530, 549, 552, 561, 570, 579, 651, 724, 763, 797, 820, 839], "q = (1/2, 1/2, 1/2)": [234, 235, 243, 246, 281, 282, 283, 286, 292, 303, 306, 309, 310, 314, 317, 484, 493, 494, 523, 546, 562, 568, 575, 586, 587, 603, 691, 691, 693, 724, 746, 765, 823], "q = (0, 0, 1/2)": [253, 277, 279, 279, 282, 284, 285, 286, 292, 293, 301, 304, 314, 337, 339, 437, 455, 472, 478, 497, 538, 550, 558, 566, 612, 633, 634, 637, 706, 767, 801, 831, 832], "q = (1, 0, 1/2) ≡ (0, 1, 1/2)": [256, 274, 276, 278, 284, 284, 286, 286, 290, 292, 303, 307, 315, 339, 339, 437, 454, 472, 477, 497, 537, 550, 558, 566, 612, 633, 634, 638, 708, 767, 801, 832, 832], "q = (1/2, 1/2, 0)": [256, 257, 267, 283, 285, 290, 292, 293, 297, 301, 313, 315, 317, 330, 341, 487, 506, 507, 535, 536, 543, 546, 550, 553, 561, 564, 686, 688, 703, 726, 754, 767, 818]}, "dispersion_cm-1": {"(ζ, 0, 0)": {"ζ = 0": [0, 0, 0, 178, 181, 203, 207, 251, 269, 298, 304, 306, 310, 323, 325, 467, 483, 493, 500, 509, 528, 530, 549, 555, 561, 570, 579, 652, 724, 763, 797, 821, 839], "ζ = 1/2": [256, 256, 267, 283, 285, 290, 292, 293, 297, 301, 313, 315, 315, 331, 341, 487, 506, 507, 535, 536, 543, 547, 550, 553, 561, 564, 687, 687, 703, 726, 754, 767, 818], "ζ = 1": [97, 99, 103, 106, 144, 155, 247, 252, 271, 278, 303, 311, 317, 323, 333, 475, 477, 493, 499, 508, 528, 530, 549, 552, 561, 570, 579, 651, 724, 763, 797, 820, 839]}, "(0, ζ, 0)": {"ζ = 0": [0, 0, 0, 178, 181, 203, 207, 251, 269, 298, 304, 306, 310, 323, 325, 467, 483, 493, 500, 509, 528, 530, 549, 555, 561, 570, 579, 652, 724, 763, 797, 821, 839], "ζ = 1/2": [51, 52, 77, 147, 149, 211, 228, 232, 284, 292, 292, 313, 317, 319, 331, 470, 481, 493, 499, 508, 528, 530, 549, 554, 561, 570, 579, 652, 724, 763, 797, 821, 839], "ζ = 1": [97, 99, 103, 106, 144, 155, 247, 252, 271, 278, 303, 311, 317, 323, 333, 475, 477, 493, 499, 508, 528, 530, 549, 552, 561, 570, 579, 651, 724, 763, 797, 820, 839]}, "(0, 0, ζ)": {"ζ = 0": [0, 0, 0, 178, 181, 203, 207, 251, 269, 298, 304, 306, 310, 323, 325, 467, 483, 493, 500, 509, 528, 530, 549, 555, 561, 570, 579, 652, 724, 763, 797, 821, 839], "ζ = 1/4": [166, 177, 206, 220, 224, 243, 245, 288, 291, 303, 307, 308, 312, 323, 325, 459, 469, 481, 488, 504, 527, 542, 551, 557, 588, 602, 611, 647, 715, 764, 800, 828, 836], "ζ = 1/2": [253, 277, 279, 279, 282, 284, 285, 286, 292, 293, 301, 304, 314, 337, 339, 437, 455, 472, 478, 497, 538, 550, 558, 566, 612, 633, 634, 637, 706, 767, 801, 831, 832]}}, "density_of_states": {"bin_width_cm-1": 50, "percent_of_modes": [0, 0, 1, 2, 6, 19, 17, 0, 0, 8, 9, 15, 5, 3, 4, 5, 5]}, "mean_frequency_cm-1": 461, "mean_frequency_by_element_cm-1": {"Ti": 292, "B": 602}, "debye_temperature_of_the_mean_frequency_K": 885, "widest_gap_cm-1": 95, "branch_groups": [{"branches": 15, "range_cm-1": [0, 342], "kinetic_energy_percent": {"Ti": 95}}, {"branches": 18, "range_cm-1": [437, 839], "kinetic_energy_percent": {"B": 96}}], "zero_point_energy_meV_per_atom": 85.8, "vibrational_free_energy_meV_per_atom": {"50 K": 86, "100 K": 85, "200 K": 82, "298 K": 72, "600 K": 11, "1000 K": -124}, "vibrational_entropy_J_per_K_mol_atoms": {"50 K": 0.1, "100 K": 1.3, "200 K": 6.5, "298 K": 12.2, "600 K": 26.1, "1000 K": 38.0}, "isochoric_heat_capacity_J_per_K_mol_atoms": {"50 K": 0.4, "100 K": 3.8, "200 K": 11.7, "298 K": 16.7, "600 K": 22.3, "1000 K": 23.9}, "isochoric_specific_heat_at_298_K_J_per_g_K": 0.604, "mean_on_site_force_constant_N_per_m": {"Ti": 255, "B": 242}, "rms_displacement_along_one_axis_at_298_K_Å": {"Ti": 0.049, "B": 0.06}, "rms_displacement_along_one_axis_at_0_K_Å": {"Ti": 0.036, "B": 0.053}, "rms_displacement_by_axis_at_298_K_Å": {"Ti": {"a": 0.05, "b": 0.048, "c": 0.049}, "B": {"a": 0.056, "b": 0.062, "c": 0.062}}}, "ground_state": {"method": "r²SCAN", "program": "dft", "energy_above_hull_meV_per_atom": 3, "magnetic_order": "none"}, "notes_on_the_results": {"notes": ["The zone's boundary is listed only where a wave doubles the cell. The softest mode there has 77% of its kinetic energy on Ti and 23% on B, and moves the atoms mostly along c."]}, "run_times": {"this_property": ["r²SCAN single point, 191 runs: from 16 s (11 atoms, 1,280 k-points) to 7.2 min (44 atoms, 320 k-points) on 16 vCPUs, summing to 6.8 h.", "phonopy, phonon spectrum and thermal properties from given force constants (11 atoms): 4 s on 4 vCPUs (Intel Xeon).", "phonopy, phonon density of states from given force constants (11 atoms): 3 s on 4 vCPUs (Intel Xeon).", "phonopy, phonon dispersion from given force constants (11 atoms): 1 s on 4 vCPUs (Intel Xeon).", "Together these used 108 vCPU-hours."]}}